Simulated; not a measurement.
{"material": "Cr(110) on BaO(110) (rock salt structure)", "family": "metal films on oxides and halides", "design": {"metal": "Cr(110)", "substrate": "BaO(110)"}, "interface": "Cr(110) on BaO(110) (rock salt structure)", "metal_structure": "bcc", "model": "A clean film on a clean face, at 0 K. It is strained to a common cell with at least six of its atoms to a layer, and never to a smaller one or a multiple of that, even where the two lattices match, so it usually meets the face at many different sites. The work of adhesion is the work to part them, or twice the metal's surface energy if that is less. The contact angle follows from it by the Young–Dupré equation.", "method": "r²SCAN+rVV10 with PAW at 450 eV, in our DFT code. The learned potential PET-MAD searched for the face's reconstruction and the film's placing, and DFT relaxed the lowest that it found, with the ceramic's lower half held and the film's outer layers rigid. There is no dipole correction. Each material's crystal and surface energy, and an insulator's band edges, were calculated once beforehand, and aren't among this design's timed runs.", "check_against_measurements": {"summary": "The work of adhesion was compared with published wetting, mostly read at second hand (Harding 1970, Ogino 1973, Li 1992, Gladkikh 2015, and others). Nearly all is of liquid drops, whose works were divided by 0.78, the median ratio of the liquids' measured tensions to the calculated surface energies. On 46 pairs, changes were 0.73 J/m² off, against 0.84 for predicting none, but changes of substrate alone were no better than predicting none, and Fe, Co and Ni on silica came out about 1 J/m² too low. So the least change is supported only for a change of metal. A single contact angle, fitted to all pairs, does better, at 0.60. Pairs that reacted in the laboratory were left out, though some are allowed here, such as Ti on MgO. The angle was not scored, and the height and the barrier are unchecked. Three pairs that were found later, on Y₂O₃ and BaTiO₃, were missed by 0.4 to 0.6 J/m², and leave those figures nearly as they are. Only 16 of the listed crystals were compared, so the rest are unchecked, as are films of Sb, Bi and compounds.", "properties": {"work of adhesion": {"bar": "missed, with an error in a change of 0.73 J/m² where at most 0.45 was allowed, and 73% of signs right where 80% were needed", "least_change_taken_as_resolved": "0.8 J/m²"}}, "failed": {"a work of adhesion's change between two substrates": "an error in a change of 0.68 J/m², against a bar of 0.45 and 0.60 for predicting no change"}}, "warnings": ["A barrier below about 1 eV may be no barrier at all, since r²SCAN's Fermi level stops near its own conduction edge, which lies up to 0.8 eV below HSE06's.", "This method makes chromium far too magnetic, with 2.4 to 2.8 μB inside test films and a lattice constant of 2.945 Å in our DFT code, and 2.7 μB and 2.950 Å for the crystal in VASP, against a measured 0.62 μB and 2.884 Å (as quoted by Harris-Lee et al. 2021, arXiv:2103.02532). Held nonmagnetic, in cells of other strains, its surface energy was a quarter higher, and its work to part about 0.1 J/m² higher on three oxides and 1.0 higher on one nitride. So its values needn't be real chromium's.", "The pair was screened for reactions by a potential with no spin, which can miss this metal's."], "caution": "Some of these results are doubtful; see the notes after them.", "work_of_adhesion_J_per_m2": 1.67, "work_to_part_J_per_m2": 1.67, "work_to_part_before_sides_relax_J_per_m2": 3.08, "work_to_part_by_PET_MAD_J_per_m2": 1.45, "given_back_as_sides_relax_J_per_m2": {"film": 0.34, "ceramic": 1.06}, "contact_angle_degrees": 118, "metal_surface_energy_J_per_m2": 3.13, "ceramic_surface_energy_mean_of_both_faces_J_per_m2": 1.03, "first_layer_above_highest_ceramic_atom_angstrom": 1.3, "first_layer_to_nearest_ceramic_atom": {"Cr–Ba": {"least_angstrom": 2.95, "mean_angstrom": 3.29, "film_atoms": 18, "film_atoms_near_the_least": 10, "near_means_within_angstrom": 0.35}, "Cr–O": {"least_angstrom": 1.89, "mean_angstrom": 2.8, "film_atoms": 18, "film_atoms_near_the_least": 9, "near_means_within_angstrom": 0.35}}, "in_the_top_angstrom_of_a_cell_of_the_bare_face": "1 Ba and 1 O", "area_angstrom2": 107.6, "film_principal_strains": [0.0409, -0.0632], "angle_as_laid_between_film_shortest_in_plane_bond_and_face_shortest_repeat_degrees": 6.7, "k_mesh": [3, 2, 1], "electron_barrier_with_HSE06_edges_eV": -0.07, "ceramic_HSE06_gap_on_its_mesh_eV": 3.27, "barrier_range_over_the_middle_atoms_eV": 1.22, "barrier_definition": "The bulk's HSE06 conduction edge, lined up on the electrostatic potential at the slab's middle atoms, less the slab's r²SCAN+rVV10 Fermi level. The range is the span of those atoms' line-ups. That span is between single sites of a thin, relaxed slab, and isn't the mean's error. In 173 test designs the innermost atoms alone moved the mean by at most about 0.25 eV.", "bulk_HSE06_and_r2SCAN_edges_seconds_on_16_CPUs": 16, "structure_relaxed_by_PET_MAD": {"cell_angstrom": [[-7.803, 5.518, 0.0], [-3.902, -11.035, 0.0], [0.0, 0.0, 27.151]], "elements": ["Ba", "Ba", "Ba", "Ba", "Ba", "O", "O", "O", "O", "O", "Ba", "Ba", "Ba", "Ba", "Ba", "O", "O", "O", "O", "O", "Ba", "Ba", "Ba", "Ba", "Ba", "O", "O", "O", "O", "O", "Ba", "Ba", "Ba", "Ba", "Ba", "O", "O", "O", "O", "O", "Ba", "Ba", "Ba", "Ba", "Ba", "O", "O", "O", "O", "O", "Cr", "Cr", "Cr", "Cr", "Cr", "Cr", "Cr", "Cr", "Cr", "Cr", "Cr", "Cr", "Cr", "Cr", "Cr", "Cr", "Cr", "Cr", "Cr", "Cr", "Cr", "Cr", "Cr", "Cr", "Cr", "Cr", "Cr", "Cr", "Cr", "Cr", "Cr", "Cr", "Cr", "Cr", "Cr", "Cr", "Cr", "Cr", "Cr", "Cr", "Cr", "Cr", "Cr", "Cr", "Cr", "Cr", "Cr", "Cr", "Cr", "Cr", "Cr", "Cr", "Cr", "Cr", "Cr", "Cr", "Cr", "Cr", "Cr", "Cr", "Cr", "Cr", "Cr", "Cr", "Cr", "Cr", "Cr", "Cr", "Cr", "Cr", "Cr", "Cr"], "positions_angstrom": [[-5.854, -2.698, 5.5], [-5.854, 2.82, 5.5], [-1.952, -2.698, 5.5], [-5.854, -8.216, 5.5], [-9.756, -2.698, 5.5], [-5.854, -5.835, 5.7], [-5.854, -0.317, 5.7], [-9.756, -0.317, 5.7], [-1.952, -0.317, 5.7], [-9.756, -5.835, 5.7], [-7.805, -5.509, 7.325], [-7.805, 0.008, 7.325], [-3.903, -5.509, 7.325], [-3.903, 0.008, 7.325], [-3.903, -11.027, 7.325], [-7.805, -2.773, 7.235], [-7.805, 2.745, 7.235], [-3.903, -2.773, 7.235], [-3.903, 2.745, 7.235], [-3.903, -8.291, 7.235], [-5.852, -2.759, 9.32], [-5.852, 2.759, 9.32], [-1.951, -2.759, 9.32], [-5.852, -8.277, 9.32], [-9.754, -2.759, 9.32], [-5.852, -5.518, 9.32], [-5.852, -0.0, 9.32], [-1.951, -5.518, 9.32], [-1.951, -0.0, 9.32], [-9.754, -5.518, 9.32], [-7.805, -5.534, 11.258], [-7.824, 0.014, 11.075], [-3.987, -5.528, 11.232], [-3.813, 0.013, 11.099], [-3.814, -11.028, 11.288], [-7.829, -2.646, 11.228], [-7.831, 2.733, 11.217], [-3.904, -2.809, 11.226], [-3.908, 2.711, 11.157], [-3.874, -8.298, 11.22], [-5.868, -2.843, 13.047], [-5.841, 2.642, 13.045], [-1.996, -2.502, 13.095], [-5.856, -8.288, 13.022], [-9.77, -2.77, 13.14], [-5.957, -5.542, 13.273], [-6.271, 0.228, 14.387], [-10.072, -0.165, 14.39], [-2.325, 0.132, 13.323], [-9.458, -5.632, 13.273], [-11.506, -0.75, 15.637], [-14.289, -5.276, 15.108], [-10.146, -3.19, 15.89], [-12.739, -7.486, 15.866], [-9.392, -5.671, 15.072], [-16.585, -9.275, 15.799], [-11.345, -9.873, 15.647], [-15.413, -2.596, 15.816], [-18.098, -6.817, 15.709], [-13.664, -0.118, 15.081], [-16.59, -4.666, 15.679], [-12.74, -2.792, 15.844], [-15.329, -7.162, 15.801], [-11.473, -5.283, 15.738], [-7.522, -3.423, 15.845], [-14.004, -9.673, 15.71], [-10.256, -7.744, 15.833], [-12.824, -12.072, 15.706], [-13.43, -1.596, 17.575], [-15.994, -5.901, 17.603], [-12.158, -4.065, 17.632], [-14.701, -8.369, 17.662], [-10.794, -6.505, 17.634], [-14.705, 0.812, 17.604], [-13.409, -10.83, 17.623], [-9.519, -8.992, 17.642], [-12.104, -13.299, 17.644], [-16.025, -10.531, 17.61], [-14.719, -3.762, 17.573], [-10.799, -1.923, 17.646], [-13.431, -6.21, 17.625], [-9.496, -4.408, 17.614], [-17.314, -8.062, 17.648], [-12.122, -8.68, 17.666], [-16.011, -1.31, 17.592], [-10.81, -11.135, 17.621], [-11.464, -0.708, 19.568], [-14.065, -5.0, 19.568], [-10.163, -3.161, 19.568], [-12.764, -7.452, 19.568], [-8.863, -5.613, 19.568], [-16.666, -9.292, 19.568], [-11.464, -9.905, 19.568], [-15.366, -2.548, 19.568], [-17.967, -6.839, 19.568], [-14.065, -0.402, 19.568], [-16.666, -4.693, 19.568], [-12.765, -2.854, 19.568], [-15.366, -7.146, 19.568], [-11.464, -5.306, 19.568], [-7.562, -3.467, 19.568], [-14.065, -9.598, 19.568], [-10.164, -7.759, 19.568], [-12.765, -12.05, 19.568], [-13.415, -1.628, 21.65], [-16.016, -5.92, 21.65], [-12.114, -4.08, 21.65], [-14.715, -8.372, 21.65], [-10.814, -6.533, 21.65], [-14.715, 0.824, 21.65], [-13.415, -10.824, 21.65], [-9.513, -8.985, 21.65], [-12.114, -13.277, 21.65], [-16.016, -10.518, 21.651], [-14.715, -3.774, 21.651], [-10.814, -1.935, 21.651], [-13.415, -6.226, 21.651], [-9.513, -4.387, 21.651], [-17.316, -8.065, 21.651], [-12.114, -8.678, 21.651], [-16.016, -1.322, 21.651], [-10.814, -11.131, 21.651]]}, "structure_relaxed_by_DFT": {"cell_angstrom": [[-7.803, 5.518, 0.0], [-3.902, -11.035, 0.0], [0.0, 0.0, 27.151]], "elements": ["Ba", "Ba", "Ba", "Ba", "Ba", "O", "O", "O", "O", "O", "Ba", "Ba", "Ba", "Ba", "Ba", "O", "O", "O", "O", "O", "Ba", "Ba", "Ba", "Ba", "Ba", "O", "O", "O", "O", "O", "Ba", "Ba", "Ba", "Ba", "Ba", "O", "O", "O", "O", "O", "Ba", "Ba", "Ba", "Ba", "Ba", "O", "O", "O", "O", "O", "Cr", "Cr", "Cr", "Cr", "Cr", "Cr", "Cr", "Cr", "Cr", "Cr", "Cr", "Cr", "Cr", "Cr", "Cr", "Cr", "Cr", "Cr", "Cr", "Cr", "Cr", "Cr", "Cr", "Cr", "Cr", "Cr", "Cr", "Cr", "Cr", "Cr", "Cr", "Cr", "Cr", "Cr", "Cr", "Cr", "Cr", "Cr", "Cr", "Cr", "Cr", "Cr", "Cr", "Cr", "Cr", "Cr", "Cr", "Cr", "Cr", "Cr", "Cr", "Cr", "Cr", "Cr", "Cr", "Cr", "Cr", "Cr", "Cr", "Cr", "Cr", "Cr", "Cr", "Cr", "Cr", "Cr", "Cr", "Cr", "Cr", "Cr", "Cr", "Cr"], "positions_angstrom": [[-5.854, -2.698, 5.5], [-5.854, 2.82, 5.5], [-1.952, -2.698, 5.5], [-5.854, -8.216, 5.5], [-9.756, -2.698, 5.5], [-5.854, -5.835, 5.7], [-5.854, -0.317, 5.7], [-9.756, -0.317, 5.7], [-1.952, -0.317, 5.7], [-9.756, -5.835, 5.7], [-7.805, -5.509, 7.325], [-7.805, 0.008, 7.325], [-3.903, -5.509, 7.325], [-3.903, 0.008, 7.325], [-3.903, -11.027, 7.325], [-7.805, -2.773, 7.235], [-7.805, 2.745, 7.235], [-3.903, -2.773, 7.235], [-3.903, 2.745, 7.235], [-3.903, -8.291, 7.235], [-5.852, -2.759, 9.32], [-5.852, 2.759, 9.32], [-1.951, -2.759, 9.32], [-5.852, -8.277, 9.32], [-9.754, -2.759, 9.32], [-5.852, -5.518, 9.32], [-5.852, 0.0, 9.32], [-1.951, -5.518, 9.32], [-1.951, 0.0, 9.32], [-9.754, -5.518, 9.32], [-7.808, -5.531, 11.171], [-7.803, 0.021, 11.144], [-3.949, -5.52, 11.325], [-3.829, -0.01, 11.156], [-3.827, -11.014, 11.388], [-7.821, -2.612, 11.175], [-7.814, 2.695, 11.196], [-3.915, -2.809, 11.181], [-3.958, 2.679, 11.106], [-3.846, -8.259, 11.163], [-5.899, -2.94, 13.025], [-5.826, 2.702, 13.044], [-1.992, -2.492, 13.041], [-5.879, -8.27, 12.906], [-9.755, -2.732, 13.08], [-5.95, -5.582, 13.084], [-6.158, 0.271, 14.345], [-10.152, -0.244, 14.348], [-2.104, 0.13, 13.11], [-9.496, -5.527, 13.085], [-11.535, -0.808, 15.671], [-14.044, -5.151, 15.043], [-10.148, -3.252, 15.961], [-12.744, -7.542, 15.896], [-8.989, -5.568, 14.901], [-16.649, -9.3, 15.863], [-11.345, -9.916, 15.614], [-15.329, -2.456, 15.783], [-18.017, -6.788, 15.693], [-13.971, -0.3, 14.988], [-16.512, -4.649, 15.686], [-12.784, -2.901, 15.834], [-15.337, -7.206, 15.817], [-11.498, -5.342, 15.759], [-7.571, -3.519, 15.831], [-14.013, -9.719, 15.698], [-10.122, -7.673, 15.928], [-12.794, -12.062, 15.704], [-13.405, -1.627, 17.824], [-16.002, -5.93, 17.832], [-12.125, -4.109, 17.89], [-14.702, -8.402, 17.884], [-10.824, -6.548, 17.912], [-14.701, 0.781, 17.834], [-13.389, -10.845, 17.846], [-9.48, -9.003, 17.857], [-12.086, -13.298, 17.88], [-15.997, -10.55, 17.845], [-14.701, -3.799, 17.827], [-10.81, -1.946, 17.877], [-13.428, -6.233, 17.847], [-9.496, -4.441, 17.868], [-17.313, -8.082, 17.874], [-12.111, -8.711, 17.883], [-15.988, -1.303, 17.85], [-10.804, -11.151, 17.835], [-11.454, -0.727, 19.961], [-14.055, -5.019, 19.961], [-10.153, -3.18, 19.961], [-12.754, -7.471, 19.961], [-8.853, -5.632, 19.961], [-16.656, -9.311, 19.961], [-11.454, -9.924, 19.961], [-15.355, -2.567, 19.961], [-17.956, -6.858, 19.961], [-14.055, -0.421, 19.961], [-16.656, -4.712, 19.961], [-12.754, -2.873, 19.961], [-15.355, -7.165, 19.961], [-11.454, -5.326, 19.961], [-7.552, -3.486, 19.961], [-14.055, -9.617, 19.961], [-10.153, -7.778, 19.961], [-12.754, -12.069, 19.961], [-13.404, -1.647, 22.043], [-16.006, -5.939, 22.043], [-12.104, -4.099, 22.043], [-14.705, -8.391, 22.043], [-10.803, -6.552, 22.043], [-14.705, 0.805, 22.043], [-13.404, -10.843, 22.043], [-9.503, -9.004, 22.043], [-12.104, -13.296, 22.043], [-16.006, -10.537, 22.043], [-14.705, -3.793, 22.043], [-10.803, -1.954, 22.043], [-13.404, -6.245, 22.043], [-9.503, -4.406, 22.043], [-17.306, -8.084, 22.043], [-12.104, -8.698, 22.043], [-16.006, -1.34, 22.043], [-10.803, -11.15, 22.043]]}, "notes_on_the_results": {"known_limit": "The size of a negative barrier is unsure. Such a value says only that this method finds no barrier, with r²SCAN+rVV10's Fermi level above even HSE06's bulk conduction edge. Electrons can then enter the ceramic and bend its bands over 1 to 3 nm, so the value depends on the depth at which it's read, which here is the middle of a thin slab. On TiO₂ and titanates, and less so on NaTaO₃ and WO₃, a negative value may come more from the line-up than from bending, as it depends on which atoms place the edge. Which atoms place the edge correctly wasn't established.", "warnings": ["The ceramic's top, from which the height is taken, is at its highest O, and 1.21 Å above the bare face's. Of the atoms in its outer 1 Å, 5 of 5 O have risen by 0.14 to 1.41 Å and 2 of 5 Ba have sunk by 0.11 to 0.23 Å. The rest have kept their heights within 0.1 Å.", "In every placing that PET-MAD tried, some atom left its layer, so this interface is not abrupt."]}, "run_times": ["search of a film's placings with PET-MAD (122 atoms): 143 s on 16 vCPUs (AMD EPYC).", "r²SCAN+rVV10 relaxation of a slab in our DFT code (122 atoms): 440 s on 60 vCPUs (AMD EPYC).", "r²SCAN+rVV10 relaxation of a slab in our DFT code, 5 runs (50 to 72 atoms): 36 to 1,383 s each on 16 vCPUs (AMD EPYC).", "r²SCAN+rVV10 levels of a slab in our DFT code (122 atoms): 69 s on 60 vCPUs (AMD EPYC)."]}